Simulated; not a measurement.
{"formula": "Sr2Bi3", "space_group": "Pnna", "property": "plasma frequency and Fermi velocity", "method": {"name": "r²SCAN+rVV10", "program": "The DFT code and BoltzTraP2 26.3.1", "known_error": "In our tests on 28 metals, its plasma frequencies missed the measured ones by 13% in the median and were mostly too high, most of all in the magnets Fe and FeSn, at 1.7 and 2.6 times the measured."}, "notes": ["BoltzTraP2 interpolated the bands from 371 irreducible k-points. The sums over the Fermi surface are at 300 K, without spin–orbit coupling. The plasma frequency is Drude's, unscreened. All electrons are taken to have one mean free path λ, which isn't calculated. Correlations that make electrons heavier are left out."], "structure": {"cell": {"a": 15.586, "b": 6.802, "c": 6.612}, "sites": [["Sr", "4c", 0.25, 0, 0.06], ["Sr", "4d", 0.0005, 0.25, 0.25], ["Bi", "4d", 0.4278, 0.25, 0.25], ["Bi", "8e", 0.1547, 0.0623, 0.5787]], "relaxed_in": "r²SCAN+rVV10", "starting_structure": "a measured one from the Crystallography Open Database"}, "values": {"plasma_frequency_eV": 2.86, "rms_fermi_velocity_1e5_m_per_s": 6.6, "resistivity_times_mean_free_path_1e-16_ohm_m2": 41.3, "lowest_plasma_frequency_eV": 1.4, "highest_plasma_frequency_eV": 3.42, "resistivity_times_mean_free_path_along_best_axis_1e-16_ohm_m2": 29.3, "resistivity_times_mean_free_path_along_worst_axis_1e-16_ohm_m2": 137}, "ground_state": {"method": "r²SCAN+rVV10", "program": "dft", "energy_above_hull_meV_per_atom": 0, "magnetic_order": "none"}, "notes_on_the_results": {"notes": ["The plasma frequency is 3.42 eV along b, 3.30 along c and 1.40 along a, with a root mean square of 2.86.", "The resistivity times λ is 29.3 × 10⁻¹⁶ Ω m² along b, 31.9 along c and 137 along a, with a harmonic mean of 41.3.", "The remaining notes are on the crystal's structure and ground state.", "An estimate puts this formula's other structure higher. It rests on a stored DFT result in the DFT code's r²SCAN, shifted by a fit to the scale of the DFT code's r²SCAN+rVV10. Only the shift depends on a structure that a learned potential relaxed."]}, "run_times": {"this_property": ["r²SCAN+rVV10 single point with band energies, 7 runs (20 atoms, 72 k-points): from 26 s (bands at 64 k-points) to 1.8 min (bands at 320 k-points) on 16 vCPUs, summing to 7.5 min.", "BoltzTraP2, band interpolation and Boltzmann transport, 4 runs (20 atoms, 5 bands): from 3 s (27 irreducible k-points) to 4 s (371 irreducible k-points) on 4 vCPUs (AMD EPYC), summing to 14 s.", "Together these used 2.0 vCPU-hours."]}}